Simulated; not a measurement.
{"material": "amorphous SiO₂/largely crystalline HfO₂ with an oxide layer of 75% Pb and 25% Ta", "family": "dipole layers between amorphous silica and largely crystalline hafnia", "design": {"dopant": "Pb", "codopant": "Ta", "share": 25}, "added_cations_1e14_per_cm2": {"Pb": 5.44, "Ta": 1.81}, "method": "Learned potentials made this structure. NEP89 quenched the two films, and PET-MAD relaxed them, and then, with every mass set to 25 u, melted the middle of the stack at 5000 K, held it at 3200 K for 4.5 ps, cooled it to 1400 K in 9 ps and then to 100 K, and relaxed it. r²SCAN at 500 eV (PAW, Γ point, dipole correction) then relaxed it for up to 12 steps, towards 0.12 eV/Å. Atoms tagged 0 stayed where the potentials put them, and those tagged 2 moved as one body. The undoped stacks' and crystalline oxides' values were calculated beforehand in the DFT code, with the same PAW files. A threshold shift is the vacuum step of a blank, which is the same stack with a layer of HfO₂, less this stack's.", "check_against_measurements": "This method missed its check: for six elements, differences between mean shifts were 0.32 V off, where 0.25 was allowed and predicting no change gives 0.44. That supports a large change's direction, and not its size. The other quantities are unchecked. No measured shift was compared for Pb.", "limits": "There is no silicon channel, gate metal or fixed charge, and the layer was put at the interface by hand. The potentials have no explicit long-range electrostatics. PET-MAD's energies favour large dipoles more than r²SCAN's do, so it probably exaggerates differences between layers. The slab's free faces can set its gap. The melt's height is fixed by an assumed volume for each oxide, which the added thickness mostly repeats.", "note": "This is one small glass. Its step scatters from glass to glass by 0.6 to 1.2 V, depending on the layer, so only the mean of many is a prediction. A state's shares are as the DFT code divides it among the atoms, and another division would give other shares.", "zero_of_the_shifts": "The blank only adds HfO₂ to HfO₂, which should shift nothing, yet its vacuum step lies 0.26 ± 0.05 V from that of the stack with no layer, for an unknown cause. So the zero of these shifts is unsure by about that much, and those from the blank were mostly more negative than the measured ones.", "threshold_shift_of_all_cells_V": {"mean": -0.718, "standard_error": 0.073, "cells": 128, "mean_from_the_stack_with_no_layer": -0.453}, "r2SCAN": {"vacuum_step_hafnia_less_silica_eV": -1.427, "slab_gap_eV": 3.839, "highest_filled_state_shares": {"Si": 0.02, "O": 0.71, "Hf": 0.02, "Pb": 0.25, "Ta": 0.0}, "lowest_empty_state_shares": {"Si": 0.0, "O": 0.39, "Hf": 0.6, "Pb": 0.0, "Ta": 0.0}, "threshold_shift_V": 0.186, "largest_force_left_eV_per_angstrom": 0.034, "dopants": {"Pb": {"effective_coordination_number": 3.34, "oxygen_bond_angstrom": 2.344, "share_of_its_oxygens_on_Si": 0.44, "share_of_its_oxygens_on_Hf": 0.56}, "Ta": {"effective_coordination_number": 4.69, "oxygen_bond_angstrom": 1.918, "share_of_its_oxygens_on_Si": 0.25, "share_of_its_oxygens_on_Hf": 0.38}}, "Si_O_Si_bridges": 41, "oxygens_on_one_Si": 14, "O_O_bonds": 0}, "structure_from_the_learned_potentials": {"cell_angstrom": [10.5, 10.5, 30.0], "elements": "Si Si O O O O Si Si O Si Si Si O O Si O O O O O Si Si Si O Si Si O O Si Si O Si O O O O O Si Si O O O O O O O O O O O Si O Si O O O Si O O O Si O O O O O O O O Si Si O O O O O Hf Hf Hf O O O Hf O O O O O Hf O Hf O Hf O O O O Hf O O Hf O Hf Hf Hf O O Hf Hf O Hf O O O O O Hf O O O O O Hf Hf Hf O Hf O Hf O O O O O O Hf O O O O O Hf O Hf Pb O Pb O Pb O O Ta Pb Pb Pb O Ta O O O O O O", "tags": "1110111010001000001010101001111100010000111001100100101001011110011001011121111112121222212121211222122211121122221211122121211222111122222211211111111111111111111", "positions_angstrom": [[8.533, 5.19, 13.106], [8.197, 1.026, 9.448], [1.849, 5.592, 9.743], [2.651, 1.291, 7.436], [0.385, 3.111, 14.46], [3.364, 9.26, 11.407], [0.518, 1.424, 10.509], [8.625, 1.405, 6.326], [3.485, 1.8, 17.269], [2.862, 2.906, 7.366], [1.826, 6.92, 8.719], [10.411, 3.842, 6.277], [9.463, 8.711, 15.09], [6.499, 3.457, 7.6], [7.624, 4.631, 7.644], [4.256, 3.054, 6.445], [7.015, 5.874, 6.82], [8.949, 10.359, 5.904], [0.735, 7.759, 18.801], [7.37, 8.236, 5.778], [6.132, 0.577, 13.946], [3.783, 0.12, 7.473], [2.049, 3.972, 10.026], [3.461, 9.398, 6.442], [7.198, 7.685, 11.853], [7.291, 8.768, 8.984], [8.755, 1.414, 7.97], [5.588, 7.892, 11.917], [4.357, 8.766, 12.596], [7.134, 2.792, 11.849], [8.36, 3.686, 12.48], [8.032, 8.816, 14.419], [2.096, 7.242, 5.573], [6.136, 8.044, 8.094], [7.091, 1.838, 5.84], [9.985, 5.83, 13.066], [9.135, 4.276, 7.189], [0.604, 6.722, 6.06], [6.324, 7.329, 6.631], [3.176, 3.6, 8.825], [7.994, 5.214, 14.659], [5.067, 10.096, 13.214], [7.518, 2.138, 10.394], [7.843, 4.937, 9.208], [9.776, 2.42, 5.695], [7.594, 7.939, 10.315], [1.701, 8.291, 9.573], [1.421, 3.504, 6.86], [3.222, 7.095, 7.896], [5.835, 3.703, 11.637], [3.409, 7.758, 6.418], [8.639, 8.682, 8.025], [4.09, 8.405, 17.186], [4.869, 7.239, 5.909], [1.672, 0.36, 10.154], [10.0, 7.893, 5.795], [8.78, 8.806, 6.377], [0.637, 1.7, 12.106], [7.026, 10.352, 9.232], [6.826, 1.59, 12.909], [6.962, 6.147, 15.526], [2.664, 4.141, 14.393], [0.821, 2.875, 9.776], [5.224, 0.85, 7.249], [3.758, 9.966, 8.934], [5.484, 5.521, 15.28], [2.432, 3.689, 11.609], [0.204, 5.249, 5.44], [0.657, 6.54, 7.678], [2.621, 9.575, 10.025], [5.748, 2.313, 6.728], [9.606, 0.693, 10.201], [3.298, 4.893, 19.699], [2.548, 1.283, 14.258], [7.873, 2.58, 24.555], [3.311, 7.005, 17.135], [7.504, 5.889, 19.075], [4.914, 4.147, 20.421], [4.894, 8.041, 20.396], [3.657, 9.881, 20.364], [0.661, 5.751, 16.175], [2.623, 6.084, 24.548], [9.99, 7.599, 20.425], [10.314, 2.582, 24.498], [1.051, 2.678, 20.805], [7.875, 6.078, 24.55], [2.616, 9.583, 24.552], [10.268, 7.835, 22.541], [9.019, 7.832, 24.127], [7.288, 6.182, 17.108], [6.432, 9.579, 23.027], [6.253, 0.919, 18.816], [9.02, 0.829, 24.13], [0.853, 6.102, 20.892], [7.546, 4.326, 22.738], [3.057, 7.556, 19.798], [2.873, 9.561, 17.465], [3.766, 0.831, 24.128], [5.018, 0.83, 22.543], [7.548, 0.827, 22.741], [2.229, 2.806, 18.722], [5.019, 7.829, 22.541], [3.766, 7.832, 24.125], [3.769, 4.332, 24.129], [10.334, 1.04, 20.369], [6.181, 9.552, 20.918], [2.816, 4.336, 17.254], [1.183, 6.084, 23.021], [3.614, 0.499, 15.866], [5.924, 6.171, 20.61], [6.433, 6.078, 23.026], [7.547, 7.831, 22.739], [5.018, 4.33, 22.544], [10.27, 0.831, 22.542], [0.52, 9.538, 20.801], [10.315, 6.084, 24.495], [2.145, 6.106, 18.582], [1.41, 0.845, 19.056], [4.722, 9.261, 15.972], [2.296, 7.835, 22.733], [2.298, 0.834, 22.736], [9.042, 0.778, 18.832], [6.432, 2.577, 23.028], [7.677, 2.457, 19.041], [1.18, 9.584, 23.022], [7.745, 2.505, 17.022], [5.101, 0.823, 20.405], [10.311, 9.584, 24.497], [1.183, 2.583, 23.024], [2.621, 2.583, 24.553], [8.289, 7.872, 19.274], [5.261, 8.332, 18.385], [8.815, 5.948, 20.734], [6.171, 4.147, 18.872], [5.057, 9.579, 24.495], [9.02, 4.328, 24.125], [5.063, 2.579, 24.501], [5.065, 6.083, 24.501], [7.868, 9.58, 24.56], [2.297, 4.333, 22.738], [3.836, 2.391, 19.995], [10.112, 4.345, 20.409], [10.269, 4.329, 22.539], [2.019, 9.368, 19.3], [7.414, 9.506, 17.881], [7.444, 6.121, 12.21], [5.85, 5.209, 10.054], [7.004, 7.667, 14.938], [5.51, 3.392, 16.562], [9.008, 2.565, 20.644], [3.581, 7.805, 13.594], [1.759, 2.681, 13.282], [9.495, 1.458, 16.218], [4.305, 5.624, 13.366], [0.592, 7.292, 14.345], [8.712, 4.319, 18.869], [1.447, 4.131, 15.953], [8.055, 8.674, 12.781], [6.27, 2.533, 20.929], [7.337, 10.273, 14.703], [5.279, 1.351, 15.099], [0.807, 2.659, 17.022], [0.892, 4.457, 18.867]]}, "structure_after_r2SCAN": {"cell_angstrom": [10.5, 10.5, 30.0], "elements": "Si Si O O O O Si Si O Si Si Si O O Si O O O O O Si Si Si O Si Si O O Si Si O Si O O O O O Si Si O O O O O O O O O O O Si O Si O O O Si O O O Si O O O O O O O O Si Si O O O O O Hf Hf Hf O O O Hf O O O O O Hf O Hf O Hf O O O O Hf O O Hf O Hf Hf Hf O O Hf Hf O Hf O O O O O Hf O O O O O Hf Hf Hf O Hf O Hf O O O O O O Hf O O O O O Hf O Hf Pb O Pb O Pb O O Ta Pb Pb Pb O Ta O O O O O O", "tags": "1110111010001000001010101001111100010000111001100100101001011110011001011121111112121222212121211222122211121122221211122121211222111122222211211111111111111111111", "positions_angstrom": [[8.513, 5.334, 13.016], [8.172, 1.048, 9.441], [1.844, 5.602, 9.729], [2.651, 1.291, 7.436], [0.266, 3.347, 14.279], [3.272, 9.341, 11.41], [0.481, 1.452, 10.461], [8.625, 1.405, 6.326], [3.267, 2.039, 17.106], [2.862, 2.906, 7.366], [1.826, 6.92, 8.719], [10.411, 3.842, 6.277], [9.405, 8.889, 14.966], [6.499, 3.457, 7.6], [7.624, 4.631, 7.644], [4.256, 3.054, 6.445], [7.015, 5.874, 6.82], [8.949, 10.359, 5.904], [0.544, 8.084, 18.538], [7.37, 8.236, 5.778], [6.063, 0.758, 13.856], [3.783, 0.12, 7.473], [2.018, 3.983, 9.973], [3.461, 9.398, 6.442], [7.154, 7.807, 11.822], [7.291, 8.768, 8.984], [8.755, 1.414, 7.97], [5.555, 8.069, 11.841], [4.326, 8.907, 12.562], [7.105, 2.926, 11.751], [8.318, 3.837, 12.383], [7.987, 9.005, 14.281], [2.096, 7.242, 5.573], [6.136, 8.044, 8.094], [7.091, 1.838, 5.84], [9.953, 5.992, 12.889], [9.135, 4.276, 7.189], [0.604, 6.722, 6.06], [6.324, 7.329, 6.631], [3.176, 3.6, 8.825], [8.041, 5.397, 14.59], [5.011, 10.279, 13.105], [7.494, 2.2, 10.334], [7.843, 4.937, 9.208], [9.776, 2.42, 5.695], [7.592, 7.908, 10.281], [1.688, 8.304, 9.551], [1.421, 3.504, 6.86], [3.222, 7.095, 7.896], [5.803, 3.823, 11.512], [3.409, 7.758, 6.418], [8.639, 8.682, 8.025], [3.987, 8.62, 16.976], [4.869, 7.239, 5.909], [1.625, 0.392, 10.074], [10.0, 7.893, 5.795], [8.78, 8.806, 6.377], [0.587, 1.747, 12.051], [7.026, 10.352, 9.232], [6.788, 1.754, 12.834], [6.918, 6.333, 15.327], [2.589, 4.294, 14.272], [0.782, 2.9, 9.715], [5.224, 0.85, 7.249], [3.758, 9.966, 8.934], [5.478, 5.653, 15.005], [2.408, 3.719, 11.543], [0.204, 5.249, 5.44], [0.657, 6.54, 7.678], [2.582, 9.609, 9.997], [5.748, 2.313, 6.728], [9.568, 0.709, 10.203], [3.1, 5.251, 19.49], [2.432, 1.412, 14.173], [7.64, 2.915, 24.307], [3.211, 7.226, 16.909], [7.291, 6.228, 18.878], [4.701, 4.482, 20.18], [4.67, 8.372, 20.182], [3.454, 10.205, 20.101], [0.6, 6.086, 15.933], [2.39, 6.419, 24.3], [9.798, 7.933, 20.17], [10.082, 2.918, 24.25], [0.841, 2.995, 20.547], [7.642, 6.413, 24.302], [2.384, 9.918, 24.304], [10.036, 8.17, 22.293], [8.787, 8.166, 23.88], [7.133, 6.467, 16.911], [6.2, 9.914, 22.779], [6.026, 1.254, 18.555], [8.788, 1.164, 23.882], [0.65, 6.438, 20.647], [7.313, 4.661, 22.49], [2.851, 7.888, 19.543], [2.752, 9.774, 17.229], [3.534, 1.166, 23.88], [4.786, 1.165, 22.295], [7.315, 1.162, 22.494], [2.013, 3.098, 18.515], [4.786, 8.164, 22.293], [3.534, 8.167, 23.877], [3.536, 4.667, 23.881], [10.123, 1.352, 20.122], [5.966, 9.891, 20.675], [2.644, 4.59, 17.068], [0.95, 6.419, 22.774], [3.525, 0.727, 15.746], [5.725, 6.497, 20.414], [6.2, 6.413, 22.778], [7.314, 8.166, 22.492], [4.786, 4.665, 22.297], [10.037, 1.166, 22.294], [0.327, 9.856, 20.561], [10.083, 6.418, 24.247], [1.953, 6.42, 18.336], [1.19, 1.139, 18.806], [4.684, 9.496, 15.82], [2.064, 8.17, 22.485], [2.065, 1.169, 22.488], [8.827, 1.096, 18.596], [6.199, 2.912, 22.78], [7.473, 2.784, 18.813], [0.948, 9.919, 22.774], [7.571, 2.846, 16.803], [4.888, 1.157, 20.151], [10.078, 9.919, 24.249], [0.951, 2.918, 22.776], [2.389, 2.918, 24.305], [8.102, 8.203, 19.038], [5.13, 8.557, 18.199], [8.618, 6.286, 20.505], [5.958, 4.484, 18.638], [4.825, 9.914, 24.247], [8.787, 4.663, 23.877], [4.831, 2.914, 24.253], [4.833, 6.418, 24.253], [7.635, 9.915, 24.312], [2.065, 4.668, 22.49], [3.627, 2.728, 19.776], [9.901, 4.678, 20.162], [10.037, 4.664, 22.291], [1.818, 9.679, 19.035], [7.205, 9.817, 17.637], [7.352, 6.252, 12.219], [5.843, 5.346, 9.97], [6.937, 7.839, 14.705], [5.312, 3.676, 16.368], [8.809, 2.885, 20.409], [3.602, 7.93, 13.584], [1.672, 2.809, 13.185], [9.313, 1.751, 16.036], [4.206, 5.764, 13.174], [0.528, 7.563, 14.081], [8.491, 4.648, 18.658], [1.288, 4.41, 15.756], [8.037, 8.867, 12.644], [6.063, 2.854, 20.682], [7.271, 10.442, 14.599], [5.205, 1.557, 14.982], [0.584, 2.98, 16.842], [0.689, 4.796, 18.628]]}, "run_times": ["melt and quench of 2 cells with the learned potential PET-MAD, 64 runs (163 atoms): 2,686 to 6,185 s each on 4 vCPUs (AMD EPYC).", "r²SCAN relaxation, 128 runs (163 atoms): 104 to 767 s each on 16 vCPUs (AMD EPYC, Intel Xeon).", "HSE06 single point, 4 runs (163 atoms): 394 to 766 s each on 16 vCPUs (AMD EPYC, Intel Xeon)."]}